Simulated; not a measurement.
{"formula": "SrHfS3", "space_group": "Pnma", "property": "electronic permittivity and Born charges", "method": {"name": "HSE06 perturbation theory, with the ions held, on the structure from r²SCAN", "program": "dft", "known_error": "In our tests of HSE06 on 19 crystals without moments, the electronic permittivity was typically 2% from the measured one, and at worst 35% too low."}, "notes": ["Those differ slightly, which adds to the error of any difference between the runs, and can by itself fail a check.", "The indices and the reflectance, at normal incidence, hold well below the gap and above the vibrations, and the polarisability is by Clausius and Mossotti's relation. A single permittivity is a mean over directions, and the single index and the reflectance follow from the mean electronic permittivity. The principal indices are listed lowest first, and the birefringence is their spread.", "Tensors have x along a and y in the plane of a and b, and a Born tensor is that of the atom at its site's listed position, with a row for each direction of the field. An element's sites are numbered in the structure's order.", "The structure's stability wasn't tested in HSE06.", "The values leave out spin–orbit coupling.", "The remaining notes are on the crystal's structure and ground state.", "The gap in r²SCAN is typically 20 to 30% too narrow, by our tests.", "With spin–orbit coupling a gap in r²SCAN is usually too narrow, so it needn't be nearer the real one than the gap without."], "caution": "Some of these results are doubtful; see the notes after them.", "values": {"electronic_permittivity": 6.8, "refractive_index": 2.61, "principal_refractive_indices": [2.573, 2.621, 2.632], "birefringence": 0.059, "reflectance_below_the_gap": 0.199, "electronic_polarisability_Å3_per_formula_unit": 18.3, "electronic_permittivity_tensor": [[6.93, 0, 0], [0, 6.87, 0], [0, 0, 6.62]], "born_charges_e": [{"site": "Sr", "mean": 2.49, "tensor": [[2.46, 0, 0.21], [0, 2.51, 0], [0.15, 0, 2.5]]}, {"site": "Hf", "mean": 6.58, "tensor": [[6.77, -0.05, -0.69], [-0.18, 6.71, -0.88], [0.82, 1.05, 6.27]]}, {"site": "S1", "mean": -3.04, "tensor": [[-1.69, 0, -0.27], [0, -5.41, 0], [-0.01, 0, -2.01]]}, {"site": "S2", "mean": -3.02, "tensor": [[-3.77, 0.1, 1.72], [0.09, -1.9, -0.01], [1.66, -0.06, -3.38]]}]}, "structure": {"cell": {"a": 7.088, "b": 9.746, "c": 6.741}, "sites": [["Sr", "4c", 0.0768, 0.25, 0.4768], ["Hf", "4a", 0, 0, 0], ["S", "4c", 0.4823, 0.25, 0.5941], ["S", "8d", 0.1981, 0.548, 0.694]], "relaxed_in": "r²SCAN", "starting_structure": "a calculated one from the Materials Project"}, "ground_state": {"method": "r²SCAN", "program": "dft", "energy_above_hull_meV_per_atom": 7, "magnetic_order": "none"}, "notes_on_the_results": {"notes": ["The field's k-mesh was a little too coarse. So HSE06's response is corrected by two thirds of the change that r²SCAN shows from that mesh to a converged one, since HSE06's electronic permittivity changed by about that share in our tests. Uncorrected, the mean electronic permittivity is 6.78.", "The remaining notes are on the crystal's structure and ground state.", "The crystal lies 7 meV per atom above another structure of this formula, one from OQMD in space group Pnma too but with its atoms arranged differently."]}, "run_times": {"this_property": ["HSE06 single point (20 atoms, 12 k-points): 31 s on 16 vCPUs (AMD EPYC).", "HSE06 DFPT permittivity and Born charges with their ground state, 2 runs (20 atoms): 17 min (12 k-points) and 5.9 h (54 k-points) on 32 vCPUs (AMD EPYC).", "r²SCAN DFPT permittivity and Born charges with their ground state, 2 runs (20 atoms): 68 s (12 k-points) and 4.0 min (54 k-points) on 16 vCPUs (AMD EPYC).", "r²SCAN DFPT permittivity and Born charges with their ground state (20 atoms, 36 k-points, further k-points of its own for the field's response): 2.1 min on 16 vCPUs (AMD EPYC).", "Together these used 199 vCPU-hours."]}}